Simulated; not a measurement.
{"molecule": "MoO2F2", "what": "How difluorodioxomolybdenum ionises, takes up an electron and breaks into ions, in the gas", "formula": "F2MoO2", "about": "Each species is calculated as one molecule in vacuum, in its lowest form found. Molecules are chosen to fill series, and some have never been made.", "series": ["The ions of MO2F2, in the gas", "The ions of MoO2X2, in the gas", "The ions of MoOₙF2, in the gas", "The ions of MoO2Fₙ, in the gas", "Ions by the loss of O from MO2F2, in the gas", "Ions by the loss of O from MoO2X2, in the gas", "Ions by the loss of O from MoO2Fₙ, in the gas", "Ions by the loss of F from MO2F2, in the gas", "Ions by the loss of X from MoO2X2, in the gas", "Ions by the loss of F from MoOₙF2, in the gas"], "method": {"program": "PySCF 2.15.1, with density fitting. Our own code converges most of its orbitals, by direct minimisation, moves the atoms, and does some of its sums in a faster order.", "structures": "Relaxed in ωB97X-D3(BJ) and def2-TZVP (def2-SVP on C and H past 12 atoms), with core potentials beyond Kr, and with diffuse s and p functions for an anion. Differences of its forces gave the harmonic vibrations. Hirshfeld's charges and spins rest on spherical, spin-restricted Hartree–Fock atoms in their ground configurations, with fractional fillings.", "search": "A neutral's shapes, conformers and spins were searched with the learned potential OrbMol-v2, and then with DFT. Each ion was relaxed in its likely spins, first in def2-SVP, from the neutral's structure, from forms that the potential proposed and, with up to 8 atoms, from stretched and bent ones. It's the lowest form that any start reached, even if its bonds changed. Other isomers weren't searched for, and may lie lower.", "energies": "Differences of single points on those structures, with all electrons and scalar relativity (X2C), in x2c-TZVPPall with diffuse s, p and d functions (on H, x2c-TZVPall with a diffuse s). Each electronic state is the lowest found in ωB97X-D3(BJ), and the other methods start from it. Open shells are unrestricted, and so is a singlet where that was found to lower it. The main method is ωB97M-V, whose VV10 term is added after convergence, and B2GP-PLYP is a double hybrid. Each species has the spin that is lowest in ωB97M-V, unless all three other functionals put another lower. PBE0, and r²SCAN more so, tend to spread a hole or an extra electron too widely, which makes such ions too stable. An anion counts only if it holds its electron, in ωB97M-V and at its own structure, since the energy of one that doesn't depends on the basis.", "CCSD(T)": "On BHandHLYP's determinant of the same state, in x2c-QZVPPall with diffuse s to f functions (on H, x2c-TZVPPall with diffuse s and p). The empty orbitals are cut to the natural ones with fillings over about 10⁻⁴, and MP2 adds the rest. The valence is correlated, with the outer core of groups 1 to 12 and the filled d shell of groups 13 and 14. It isn't extrapolated to a complete basis.", "shared_terms": "Every method's value includes the same spin–orbit shift, from two-component X2C with Boettger's screening, in a split-valence basis, with 30% exact and 70% non-collinear Slater exchange, whose spin part is scaled where a transition metal's spin would otherwise change. In tests that scaling itself lowered a state by up to 0.14 eV (2% of an ionisation energy), and which states had it isn't recorded. The shift can also miss much of a degenerate level's lowering, which matters most in small radicals of heavy metals. Adiabatic values and thresholds are for 0 K, with the same unscaled zero-point energies. Vertical ones have none. An affinity is positive where the anion lies below the neutral.", "neutrals_whose_search_was_refined_in_PBE0-D3(BJ)_in_dft": ["MoO2F2", "MoOF2", "MoO2F"]}, "checks_against_measurements": ["On 24 measured vertical ionisation energies of transition metals' compounds (d⁰ and d¹⁰ halides and oxides, metallocenes and two carbonyls), ωB97M-V is off by a mean of 0.22 eV (2.3%), which passes the limit of 5% that was set beforehand, as do its trends. It had no case like this one, so this counts as unchecked.", "On 23 measured adiabatic ionisation energies of transition metals' compounds (small oxides, carbonyls, Cp compounds and three monofluorides), ωB97M-V is off by a mean of 0.22 eV (2.9%), which passes the limit of 5% that was set beforehand, as do its trends. It had no case like this one, so this counts as unchecked.", "On 36 measured adiabatic electron affinities of transition metals' compounds (mostly oxides and carbonyls, with only two halides), ωB97M-V is off by a mean of 0.20 eV (9.8%), which passes the limit of 12% that was set beforehand, as do its trends. It had no case like this one, so this counts as unchecked.", "On 14 measured vertical detachment energies (two thirds of them of metal halides' closed-shell anions), ωB97M-V is off by a mean of 0.13 eV (2.7%), but that is too few to judge. It gave no value for 1 more. Its mean signed error is -2.0%, and its largest is 0.22 eV. Its differences between related molecules are 17% off, and 5 of the 5 that are clearly not zero have the right sign. The other methods' mean errors are PBE0-D3(BJ) 11.1% on 14, r²SCAN-D4 15.0% on 14, B2GP-PLYP-D3(BJ) 5.4% on 14, CCSD(T) 1.2% on 14.", "On 16 measured thresholds of dissociative ionisation (of halomethanes, three hydrides and three carbonyls), ωB97M-V is off by a mean of 0.25 eV (2.1%), which passes the limit of 3% that was set beforehand, as do its trends. It had no case like this one, so this counts as unchecked.", "Vertical affinities and the other thresholds have no check of their own."], "check_of_the_search": "120 of these molecules, of up to 25 atoms, were drawn at random and calculated again from other starts, with twice the search. Of 63 main-group ones, 59 kept their ionisation energies and adiabatic affinity within 0.05 eV (about 0.5% of an ionisation energy), and in 1 a value changed by over 0.2 eV or only one search found the ion. Of 57 with a transition metal, 54 kept their ionisation energies and adiabatic affinity within 0.05 eV (about 0.5% of an ionisation energy), and in none a value changed by over 0.2 eV or only one search found the ion.", "check_in_a_second_code": "Psi4 1.11 repeated ωB97M-V's single points for 56 small molecules drawn at random, from its own first guess and with no search for the electronic state. Of 99 adiabatic ionisation energies and affinities, 88 agree within 0.02 eV (about 0.2% of an ionisation energy, or 1% of an affinity), and 9 differ by over 0.1 eV. In 8 of those Psi4's total energies are the higher, as they would be if it stopped in a higher state. The median difference is 0.3 meV. ", "doubts": ["Some of these results are doubtful; see the notes after them."], "ionisation": {"vertical_ionisation_energy": {"eV": {"ωB97M-V": 12.47, "PBE0-D3(BJ)": 12.32, "r²SCAN-D4": 12.19, "B2GP-PLYP-D3(BJ)": 13.01, "CCSD(T)": 12.62}, "agreement": "They agree on its sign, and span 0.82 eV (7% of ωB97M-V's).", "of_which_eV": {"spin–orbit": 0.0}}, "adiabatic_ionisation_energy": {"eV": {"ωB97M-V": 12.1, "PBE0-D3(BJ)": 11.97, "r²SCAN-D4": 11.86, "B2GP-PLYP-D3(BJ)": 12.55, "CCSD(T)": 12.25}, "agreement": "They agree on its sign, and span 0.69 eV (6% of ωB97M-V's).", "of_which_eV": {"zero-point": -0.03, "spin–orbit": 0.0}}, "the_ion's_relaxation_from_the_neutral's_structure_in_ωB97M-V_eV": -0.34, "the_orbital_that_is_emptied_in_ωB97M-V": {"percent_on": {"O 2p": 98}, "rms_radius_Å": 1.5, "without_that_electron_it_is_a": "doublet"}}, "attachment": {"vertical_electron_affinity": {"eV": {"ωB97M-V": 1.2, "PBE0-D3(BJ)": 1.09, "r²SCAN-D4": 0.76, "B2GP-PLYP-D3(BJ)": 0.74, "CCSD(T)": 0.91}, "agreement": "They agree on its sign, and span 0.46 eV (38% of ωB97M-V's).", "of_which_eV": {"spin–orbit": 0.0}}, "adiabatic_electron_affinity": {"eV": {"ωB97M-V": 2.19, "PBE0-D3(BJ)": 2.04, "r²SCAN-D4": 1.85, "B2GP-PLYP-D3(BJ)": 1.85, "CCSD(T)": 2.02}, "agreement": "They agree on its sign, and span 0.34 eV (16% of ωB97M-V's).", "of_which_eV": {"zero-point": 0.05, "spin–orbit": 0.0}}, "anion's_vertical_detachment_energy": {"eV": {"ωB97M-V": 2.98, "PBE0-D3(BJ)": 2.85, "r²SCAN-D4": 2.5, "B2GP-PLYP-D3(BJ)": 2.44, "CCSD(T)": 2.67}, "agreement": "They agree on its sign, and span 0.54 eV (18% of ωB97M-V's).", "of_which_eV": {"spin–orbit": 0.0}}, "the_ion's_relaxation_from_the_neutral's_structure_in_ωB97M-V_eV": -0.94, "the_extra_electron's_orbital_in_the_relaxed_anion_in_ωB97M-V": {"percent_on": {"Mo 4d": 62, "O 2p": 15, "F 2p": 12, "Mo 5s": 4, "beyond the free atoms' filled and partly filled shells": 5}, "rms_radius_Å": 1.4, "without_that_electron_it_is_a": "singlet"}}, "breaking": {"a_threshold_is": "The least energy that an electron has to bring, for two parts at rest in their lowest forms. An ion can appear later than that, since no barrier or rate of breaking is calculated, and attachment happens only at the molecule's resonances, which aren't calculated either. A negative threshold means that the step gives out energy. To break a bond into neutrals or an ion pair, an electron usually has to excite the molecule first, which can take several eV more than the energy given. Only the breaks that are listed were calculated, and another, such as one within a ligand or the loss of H2 or HX, may need less.", "breaks": [{"parts": [{"species": "MoOF2", "name": "difluorooxomolybdenum", "spins": {"MoOF2": "triplet", "MoOF2⁺": "doublet", "MoOF2⁻": "doublet"}, "in_ωB97M-V_eV": {"adiabatic ionisation energy": 9.61, "adiabatic electron affinity": 1.73}}, {"species": "O", "name": "oxygen atom", "spins": {"O": "triplet", "O⁺": "quartet", "O⁻": "doublet"}, "in_ωB97M-V_eV": {"adiabatic ionisation energy": 13.79, "adiabatic electron affinity": 1.47}}], "thresholds": [{"bond dissociation energy at 0 K": "MoO2F2 → MoOF2 + O", "eV": {"ωB97M-V": 6.07, "PBE0-D3(BJ)": 6.14, "r²SCAN-D4": 6.68, "B2GP-PLYP-D3(BJ)": 6.62, "CCSD(T)": 6.43}, "agreement": "They agree on its sign, and span 0.61 eV (10% of ωB97M-V's).", "of_which_eV": {"zero-point": -0.13, "spin–orbit": 0.0}}, {"dissociative ionisation": "e⁻ + MoO2F2 → MoOF2⁺ + O + 2 e⁻", "eV": {"ωB97M-V": 15.68, "PBE0-D3(BJ)": 15.71, "r²SCAN-D4": 16.01, "B2GP-PLYP-D3(BJ)": 16.03, "CCSD(T)": 15.97}, "agreement": "They agree on its sign, and span 0.35 eV (2% of ωB97M-V's).", "of_which_eV": {"zero-point": -0.1, "spin–orbit": 0.0}, "dissociation_energy_of_MoO2F2⁺_into_these_in_ωB97M-V_eV": 3.58}, {"dissociative ionisation": "e⁻ + MoO2F2 → MoOF2 + O⁺ + 2 e⁻", "eV": {"ωB97M-V": 19.85, "PBE0-D3(BJ)": 19.97, "r²SCAN-D4": 20.37, "B2GP-PLYP-D3(BJ)": 20.27, "CCSD(T)": 19.93}, "agreement": "They agree on its sign, and span 0.52 eV (3% of ωB97M-V's).", "of_which_eV": {"zero-point": -0.13, "spin–orbit": 0.0}, "dissociation_energy_of_MoO2F2⁺_into_these_in_ωB97M-V_eV": 7.75}, {"dissociative attachment": "e⁻ + MoO2F2 → MoOF2⁻ + O", "eV": {"ωB97M-V": 4.34, "PBE0-D3(BJ)": 4.6, "r²SCAN-D4": 5.16, "B2GP-PLYP-D3(BJ)": 4.96, "CCSD(T)": 4.69}, "agreement": "They agree on its sign, and span 0.82 eV (19% of ωB97M-V's).", "of_which_eV": {"zero-point": -0.14, "spin–orbit": 0.0}, "dissociation_energy_of_MoO2F2⁻_into_these_in_ωB97M-V_eV": 6.53}, {"dissociative attachment": "e⁻ + MoO2F2 → MoOF2 + O⁻", "eV": {"ωB97M-V": 4.6, "PBE0-D3(BJ)": 4.78, "r²SCAN-D4": 5.19, "B2GP-PLYP-D3(BJ)": 5.24, "CCSD(T)": 5.03}, "agreement": "They agree on its sign, and span 0.64 eV (14% of ωB97M-V's).", "of_which_eV": {"zero-point": -0.13, "spin–orbit": 0.0}, "dissociation_energy_of_MoO2F2⁻_into_these_in_ωB97M-V_eV": 6.79}, {"ion pair": "e⁻ + MoO2F2 → MoOF2⁺ + O⁻ + e⁻", "eV": {"ωB97M-V": 14.21, "PBE0-D3(BJ)": 14.35, "r²SCAN-D4": 14.52, "B2GP-PLYP-D3(BJ)": 14.66, "CCSD(T)": 14.57}, "agreement": "They agree on its sign, and span 0.45 eV (3% of ωB97M-V's).", "of_which_eV": {"zero-point": -0.1, "spin–orbit": 0.0}}]}, {"parts": [{"species": "MoO2F", "name": "fluorodioxomolybdenum", "spins": {"MoO2F": "doublet", "MoO2F⁺": "singlet", "MoO2F⁻": "singlet"}, "in_ωB97M-V_eV": {"adiabatic ionisation energy": 9.64, "adiabatic electron affinity": 2.33}}, {"species": "F", "name": "fluorine atom", "spins": {"F": "doublet", "F⁺": "triplet", "F⁻": "singlet"}, "in_ωB97M-V_eV": {"adiabatic ionisation energy": 17.43, "adiabatic electron affinity": 3.34}}], "thresholds": [{"bond dissociation energy at 0 K": "MoO2F2 → MoO2F + F", "eV": {"ωB97M-V": 5.55, "PBE0-D3(BJ)": 5.54, "r²SCAN-D4": 5.8, "B2GP-PLYP-D3(BJ)": 5.69, "CCSD(T)": 5.6}, "agreement": "They agree on its sign, and span 0.26 eV (5% of ωB97M-V's).", "of_which_eV": {"zero-point": -0.09, "spin–orbit": 0.0}}, {"dissociative ionisation": "e⁻ + MoO2F2 → MoO2F⁺ + F + 2 e⁻", "eV": {"ωB97M-V": 15.19, "PBE0-D3(BJ)": 15.14, "r²SCAN-D4": 15.26, "B2GP-PLYP-D3(BJ)": 14.99, "CCSD(T)": 15.11}, "agreement": "They agree on its sign, and span 0.27 eV (2% of ωB97M-V's).", "of_which_eV": {"zero-point": -0.07, "spin–orbit": 0.0}, "dissociation_energy_of_MoO2F2⁺_into_these_in_ωB97M-V_eV": 3.09}, {"dissociative ionisation": "e⁻ + MoO2F2 → MoO2F + F⁺ + 2 e⁻", "eV": {"ωB97M-V": 22.98, "PBE0-D3(BJ)": 22.97, "r²SCAN-D4": 23.32, "B2GP-PLYP-D3(BJ)": 23.06, "CCSD(T)": 22.92}, "agreement": "They agree on its sign, and span 0.40 eV (2% of ωB97M-V's).", "of_which_eV": {"zero-point": -0.09, "spin–orbit": 0.0}, "dissociation_energy_of_MoO2F2⁺_into_these_in_ωB97M-V_eV": 10.88}, {"dissociative attachment": "e⁻ + MoO2F2 → MoO2F⁻ + F", "eV": {"ωB97M-V": 3.22, "PBE0-D3(BJ)": 3.39, "r²SCAN-D4": 3.73, "B2GP-PLYP-D3(BJ)": 3.54, "CCSD(T)": 3.3}, "agreement": "They agree on its sign, and span 0.51 eV (16% of ωB97M-V's).", "of_which_eV": {"zero-point": -0.12, "spin–orbit": -0.01}, "dissociation_energy_of_MoO2F2⁻_into_these_in_ωB97M-V_eV": 5.41}, {"dissociative attachment": "e⁻ + MoO2F2 → MoO2F + F⁻", "eV": {"ωB97M-V": 2.22, "PBE0-D3(BJ)": 2.32, "r²SCAN-D4": 2.51, "B2GP-PLYP-D3(BJ)": 2.34, "CCSD(T)": 2.26}, "agreement": "They agree on its sign, and span 0.29 eV (13% of ωB97M-V's).", "of_which_eV": {"zero-point": -0.09, "spin–orbit": 0.0}, "dissociation_energy_of_MoO2F2⁻_into_these_in_ωB97M-V_eV": 4.41}, {"ion pair": "e⁻ + MoO2F2 → MoO2F⁺ + F⁻ + e⁻", "eV": {"ωB97M-V": 11.85, "PBE0-D3(BJ)": 11.92, "r²SCAN-D4": 11.98, "B2GP-PLYP-D3(BJ)": 11.64, "CCSD(T)": 11.77}, "agreement": "They agree on its sign, and span 0.34 eV (3% of ωB97M-V's).", "of_which_eV": {"zero-point": -0.07, "spin–orbit": 0.0}}]}], "notes": ["In ωB97M-V the lowest dissociative ionisation here is e⁻ + MoO2F2 → MoO2F⁺ + F + 2 e⁻, at 15.19 eV. It's the lowest in the other methods too.", "In ωB97M-V the lowest dissociative attachment here is e⁻ + MoO2F2 → MoO2F + F⁻, at 2.22 eV. It's the lowest in the other methods too."]}, "structures": [{"species": "MoO2F2", "spin": "singlet", "in_ωB97X-D3(BJ)": {"parts": [{"part": "Mo", "count": 1, "Hirshfeld_charge_e": 1.1}, {"part": "O", "count": 2, "distances_Å": {"Mo–O": 1.658}, "Hirshfeld_charge_e": -0.32}, {"part": "F", "count": 2, "distances_Å": {"Mo–F": 1.84}, "Hirshfeld_charge_e": -0.23}], "angles_degrees": {"F–Mo–F": [111], "F–Mo–O": [110], "O–Mo–O": [107]}, "zero_point_energy_eV": 0.311, "harmonic_wavenumbers_cm⁻¹": "190 246 256 285 380 717 733 1084 1120", "atoms_Å": "Mo 0.000 0.000 0.000; O -0.228 -1.180 -1.142; O -1.486 0.675 0.289; F 0.660 -0.747 1.547; F 1.156 1.280 -0.644"}}, {"species": "MoO2F2⁺", "spin": "doublet", "⟨S²⟩_in_ωB97M-V": 0.79, "starts_relaxed": {"by the learned potential": 22, "by DFT": 9}, "in_ωB97X-D3(BJ)": {"parts": [{"part": "Mo", "count": 1, "Hirshfeld_charge_e": 1.33, "Hirshfeld_spin": -0.14}, {"part": "O", "count": 1, "distances_Å": {"Mo–O": 1.639}, "Hirshfeld_charge_e": -0.09, "Hirshfeld_spin": 0.31}, {"part": "O", "count": 1, "distances_Å": {"Mo–O": 1.783}, "Hirshfeld_charge_e": -0.01, "Hirshfeld_spin": 0.86}, {"part": "F", "count": 2, "distances_Å": {"Mo–F": 1.781}, "Hirshfeld_charge_e": -0.11, "Hirshfeld_spin": -0.01}], "angles_degrees": {"F–Mo–F": [115], "F–Mo–O": [110, 111], "O–Mo–O": [99]}, "zero_point_energy_eV": 0.278, "harmonic_wavenumbers_cm⁻¹": "194 221 228 243 284 613 803 834 1063", "atoms_Å": "Mo 0.000 0.000 0.000; O -0.240 -1.144 -1.149; O -1.682 0.569 0.167; F 0.579 -0.765 1.501; F 1.057 1.284 -0.638"}}, {"species": "MoO2F2⁻", "spin": "doublet", "⟨S²⟩_in_ωB97M-V": 0.75, "starts_relaxed": {"by the learned potential": 22, "by DFT": 9}, "in_ωB97X-D3(BJ)": {"parts": [{"part": "Mo", "count": 1, "Hirshfeld_charge_e": 0.73, "Hirshfeld_spin": 0.83}, {"part": "O", "count": 2, "distances_Å": {"Mo–O": 1.708}, "Hirshfeld_charge_e": -0.49, "Hirshfeld_spin": 0.02}, {"part": "F", "count": 2, "distances_Å": {"Mo–F": 1.939}, "Hirshfeld_charge_e": -0.37, "Hirshfeld_spin": 0.06}], "angles_degrees": {"F–Mo–F": [88], "F–Mo–O": [112], "O–Mo–O": [116]}, "zero_point_energy_eV": 0.264, "harmonic_wavenumbers_cm⁻¹": "145 203 214 232 326 566 611 954 1012", "atoms_Å": "Mo 0.000 0.000 0.000; O -0.145 -1.252 -1.153; O -1.439 0.824 0.411; F 1.007 -0.554 1.562; F 1.455 1.217 -0.408"}}], "notes_on_the_results": {"doubts": ["ωB97M-V is 0.44 eV from CCSD(T) for e⁻ + MoO2F2 → MoOF2 + O⁻ (and over 0.35 eV for 3 more thresholds), so the main value is unsure.", "CCSD(T) is unsure, since its triples move it by 0.87 eV for e⁻ + MoO2F2 → MoOF2 + O⁺ + 2 e⁻ (and over 0.6 eV for 3 more thresholds).", "In the reference determinant of B2GP-PLYP-D3(BJ), MoO2F2⁺ is a mixture of spins (⟨S²⟩ is 0.94, against 0.75 for a pure doublet), which makes B2GP-PLYP-D3(BJ) less sure.", "In the reference determinant of B2GP-PLYP-D3(BJ), MoO2F2⁺ at the neutral's structure is a mixture of spins (⟨S²⟩ is 0.97, against 0.75 for a pure doublet), which makes B2GP-PLYP-D3(BJ) less sure."]}, "run_times": ["ωB97X-D3(BJ) relaxations of a neutral species, with its vibrations, and its single points in four functionals and with spin–orbit coupling, and its ions at that structure, its Hartree–Fock orbitals and its dipole in small fields, in PySCF, 5 runs (1 to 5 atoms): 14 to 494 s each on 4 vCPUs (AMD EPYC).", "CCSD(T) in a quadruple-zeta basis, in PySCF, 18 runs (4 to 5 atoms): 54 to 1,463 s each on 16 vCPUs (AMD EPYC, Intel Xeon).", "search over the ions' shapes, conformers and spins, with the learned potential OrbMol-v2, 3 runs (4 to 5 atoms): 18 to 26 s each on 4 vCPUs (Intel Xeon).", "ωB97X-D3(BJ) relaxations of a cation, with its vibrations, and its single points in four functionals and with spin–orbit coupling, in PySCF, 5 runs (1 to 5 atoms): 7 to 460 s each on 4 vCPUs (AMD EPYC).", "ωB97X-D3(BJ) relaxations of an anion, with its vibrations, and its single points in four functionals and with spin–orbit coupling, in PySCF, 5 runs (1 to 5 atoms): 10 to 680 s each on 4 vCPUs (AMD EPYC, Intel Xeon).", "CCSD(T) in a quadruple-zeta basis, in PySCF, 6 runs (1 atoms): 5 to 10 s each on 4 vCPUs (AMD EPYC)."]}